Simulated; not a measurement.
{"formula": "Y5CS4", "space_group": "I4/mmm", "property": "orbital make-up of the electronic states", "method": {"name": "r²SCAN, with Löwdin's projections of the states", "program": "our DFT code", "known_error": "In our tests on 61 crystals, our DFT code and VASP agreed within 0.05 eV on a centre and 1 point on a share nine times in ten, but another choice of orbitals often changes a share by 10 to 60% of itself, and typically moves a centre by 0.1 eV, or by 0.3 for an early metal's d and 0.7 for a metal's p."}, "notes": ["Our DFT code projects the states on free atoms' orbitals, made orthogonal by Löwdin's method, and our own script averages over energy, so counts and shares are approximate.", "A shell's centre is the mean energy of the middle 80% of its filled states, over all its element's atoms, and its marks are the means around their 10% and 90% points. Its count includes its share of the bonds, so a formally empty shell has one too.", "Energies are from the Fermi level, and states are counted down to −17 eV. A shell may have gaps between its marks, so its centre is a mean and needn't be a level. Weight in a distant band can pull a mark far out, and the centre too.", "Densities of states are of both spins, and are converged to about 5%, except beside narrow peaks and in dips. Those at the Fermi level are averaged over about 0.1 eV, so beside a steep edge they take in its tail.", "The rest of the states lies in shells that aren't named, such as most elements' outer s, or in no orbital, as between the atoms. Most metals' empty p shells aren't projected on, so their neighbours' counts and shares take in part of that weight.", "The d shell of Y is wide enough to take in part of the neighbours' states, so its weight in the filled states and at the Fermi level can be too high."], "values": {"filled_shells": {"Y 4d": {"electrons_per_atom": 2.1, "centre_eV": null, "lower_mark_eV": null, "upper_mark_eV": -0.5}, "C 2p": {"electrons_per_atom": 3.4, "centre_eV": -1.93, "lower_mark_eV": -2.7, "upper_mark_eV": -1.1}, "S 3p": {"electrons_per_atom": 4.7, "centre_eV": -5.35, "lower_mark_eV": -6.5, "upper_mark_eV": -4.4}}, "states_at_the_fermi_level_per_eV_per_atom": 0.32, "mean_states_per_eV_per_atom_in_ranges_from_the_fermi_level": {"−1.5 to 0 eV": 0.23, "−0.3 to 0 eV": 0.3, "0 to 0.3 eV": 0.35, "0 to 1.5 eV": 0.42}, "shares_at_the_fermi_level_percent": {"Y 4d": 82, "S 3p": 8, "C 2p": 3, "the rest": 7}, "states_at_the_fermi_level_per_eV_per_atom_of_its_element": {"Y 4d": 0.53, "C 2p": 0.1, "S 3p": 0.062}}, "structure": {"cell": {"a": 3.857, "c": 27.425}, "sites": [["Y", "2a", 0, 0, 0], ["Y", "4e", 0, 0, 0.2027], ["Y", "4e", 0, 0, 0.4129], ["C", "2b", 0, 0, 0.5], ["S", "4e", 0, 0, 0.1003], ["S", "4e", 0, 0, 0.3044]], "relaxed_in": "r²SCAN", "starting_structure": "a calculated one from the Alexandria database"}, "ground_state": {"method": "r²SCAN", "program": "our DFT code", "energy_above_hull_meV_per_atom": 72, "magnetic_order": "none"}, "notes_on_the_results": {"notes": ["Part of Y 4d lies far down, among the s bands, which pull its lower mark down to −11.1 eV, and can pull its centre too, which comes out at −3.89 eV, so neither is given as a value.", "Within 1.5 eV of the Fermi level the density of states, per eV and atom and averaged over about 0.1 eV, is highest (0.56) at the upper end of that range. Within 1.5 eV of the Fermi level it is lowest (0.16) at −1.10 eV."]}, "run_times": {"this_property": ["Our DFT code, r²SCAN single point with density of states (10 atoms, 9×9×9 k-mesh, 17×17×17 k-mesh for the density of states): 27 s on 16 vCPUs (AMD EPYC)."]}}